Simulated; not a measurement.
{"formula": "Ca6ON2F3", "space_group": "C2/m", "property": "Bader charges", "method": {"name": "r²SCAN, with Bader's analysis of the density", "program": "our DFT code", "known_error": "In our tests on over 100 crystals, our DFT code's and VASP's mean charges of an element differed by 0.01 e in the median, and by about 0.3 e at most, in perchlorates, where our DFT code's match a calculation with all the electrons."}, "notes": ["Sites are numbered by element in the order of the structure's list, and are given only where an element's atoms differ by 0.05 e or more.", "A Bader charge is not an oxidation state: in a salt it's usually smaller, and in an alloy it also counts how the atoms share the space.", "Our own script averages the atoms' charges, and gives any maximum of the density on a bond between two like atoms of a non-metal or metalloid to those atoms.", "The remaining notes are on the crystal's structure and ground state.", "r²SCAN can choose the wrong magnetic order, or give one to a crystal that really has none."], "values": {"mean_charges_e": {"Ca": 1.44, "O": -1.57, "N": -2.01, "F": -0.92}, "charges_of_unlike_sites_e": {"Ca1": 1.34, "Ca2": 1.49}, "mean_basin_volumes_Å3": {"Ca": 13.4, "O": 17.1, "N": 19.9, "F": 15.4}, "electrons_outside_the_atoms_per_formula_unit": null}, "structure": {"cell": {"a": 5.962, "b": 10.833, "c": 6.037, "beta": 105.02}, "sites": [["Ca", "4i", 0.2825, 0, 0.7852], ["Ca", "8j", 0.2236, 0.1674, 0.2253], ["O", "2a", 0, 0, 0], ["N", "4g", 0, 0.334, 0], ["F", "2d", 0, 0.5, 0.5], ["F", "4h", 0, 0.2244, 0.5]], "relaxed_in": "r²SCAN", "starting_structure": "a calculated one from the Alexandria database"}, "ground_state": {"method": "r²SCAN", "program": "our DFT code", "energy_above_hull_meV_per_atom": 77, "magnetic_order": "antiferromagnetic"}, "notes_on_the_results": {"notes": ["The density has maxima away from the nuclei, whose electrons belong to no atom.", "Some maxima of the density away from the nuclei are so faint that a small change of the density could remove them, so we give no value for the electrons outside the atoms. Summed over a formula unit's atoms, the charges equal the number of those electrons, so the mean charges share that doubt.", "The basins leave out 2% of the cell, where the density is under 0.001 electrons per bohr³ or belongs to no atom.", "The remaining notes are on the crystal's structure and ground state.", "Each spin is spread over several atoms or lies between them. The spin density's absolute value adds up to 0.91 μB per formula unit, and the moments within atomic spheres, without their signs, to 0.16. The state that counts as parallel spins has a net moment of 1.00 μB per formula unit."]}, "run_times": {"this_property": ["Our DFT code, r²SCAN single point with Bader charges (24 atoms, 120 k-points, spin-polarised): 4.8 min on 4 vCPUs (Intel Xeon)."]}}